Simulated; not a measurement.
{"formula": "Pd4Au2Al", "space_group": "P1", "property": "orbital make-up of the electronic states", "method": {"name": "r²SCAN, with Löwdin's projections of the states", "program": "our DFT code", "known_error": "In our tests on 61 crystals, our DFT code and VASP agreed within 0.05 eV on a centre and 1 point on a share nine times in ten, but another choice of orbitals often changes a share by 10 to 60% of itself, and typically moves a centre by 0.1 eV, or by 0.3 for an early metal's d and 0.7 for a metal's p."}, "notes": ["Our DFT code projects the states on free atoms' orbitals, made orthogonal by Löwdin's method, and our own script averages over energy, so counts and shares are approximate.", "A shell's centre is the mean energy of the middle 80% of its filled states, over all its element's atoms, and its marks are the means around their 10% and 90% points. Its count includes its share of the bonds, so a formally empty shell has one too.", "Energies are from the Fermi level, and states are counted down to −12 eV, or −17 for Al 3p. A shell may have gaps between its marks, so its centre is a mean and needn't be a level. Weight in a distant band can pull a mark far out, and the centre too.", "Densities of states are of both spins, and are converged to about 5%, except beside narrow peaks and in dips. Those at the Fermi level are averaged over about 0.1 eV, so beside a steep edge they take in its tail.", "The rest of the states lies in shells that aren't named, such as most elements' outer s, or in no orbital, as between the atoms. Most metals' empty p shells aren't projected on, so their neighbours' counts and shares take in part of that weight.", "These states are calculated without spin–orbit coupling, which would split Au 5d."], "values": {"filled_shells": {"Pd 4d": {"electrons_per_atom": 9.4, "centre_eV": -2.65, "lower_mark_eV": -5.0, "upper_mark_eV": -0.9}, "Au 5d": {"electrons_per_atom": 9.7, "centre_eV": -4.31, "lower_mark_eV": -5.9, "upper_mark_eV": -1.7}, "Al 3p": {"electrons_per_atom": 2.0, "centre_eV": -4.09, "lower_mark_eV": -6.5, "upper_mark_eV": -1.1}}, "states_at_the_fermi_level_per_eV_per_atom": 0.34, "mean_states_per_eV_per_atom_in_ranges_from_the_fermi_level": {"−1.5 to 0 eV": 1.14, "−0.3 to 0 eV": 0.37, "0 to 0.3 eV": 0.32, "0 to 1.5 eV": 0.31}, "shares_at_the_fermi_level_percent": {"Pd 4d": 50, "Al 3p": 12, "Au 5d": 10, "the rest": 28}, "states_at_the_fermi_level_per_eV_per_atom_of_its_element": {"Pd 4d": 0.3, "Au 5d": 0.11, "Al 3p": 0.28}}, "structure": {"cell": {"a": 5.527, "b": 6.493, "c": 7.035, "alpha": 113.71, "beta": 99.71, "gamma": 102.03}, "sites": [["Pd", "1a", 0, 0, 0], ["Pd", "1a", 0.0043, 0.7447, 0.5774], ["Pd", "1a", 0.2511, 0.6286, 0.8798], ["Pd", "1a", 0.3682, 0.436, 0.1536], ["Pd", "1a", 0.4, 0.1991, 0.7385], ["Pd", "1a", 0.5232, 0.759, 0.6221], ["Pd", "1a", 0.6315, 0.3062, 0.4261], ["Pd", "1a", 0.8603, 0.4318, 0.1251], ["Au", "1a", 0.1356, 0.3225, 0.4363], ["Au", "1a", 0.2504, 0.8733, 0.3052], ["Au", "1a", 0.7315, 0.8577, 0.2552], ["Au", "1a", 0.8916, 0.177, 0.7131], ["Al", "1a", 0.5007, 0.0472, 0.0065], ["Al", "1a", 0.7439, 0.5786, 0.8379]], "relaxed_in": "r²SCAN", "starting_structure": "a calculated one from the Alexandria database"}, "ground_state": {"method": "r²SCAN", "program": "our DFT code", "energy_above_hull_meV_per_atom": 37, "magnetic_order": "none"}, "notes_on_the_results": {"notes": ["Within 1.5 eV of the Fermi level the density of states, per eV and atom and averaged over about 0.1 eV, is highest (1.81) at −1.15 eV. Within 1.5 eV of the Fermi level it is lowest (0.29) at +0.60 eV."]}, "run_times": {"this_property": ["Our DFT code, r²SCAN single point with density of states (14 atoms, 294 k-points, 1,716-point k-mesh for the density of states): 3.1 min on 16 vCPUs (AMD EPYC)."]}}